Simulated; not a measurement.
{"formula": "YZr4N4", "space_group": "I4/m", "property": "electric field gradients and quadrupole couplings", "method": {"name": "r²SCAN", "program": "dft", "known_error": "In our tests on 74 crystals, 83 quadrupole couplings of various elements lay typically 10% from the measured ones, and within 25% four times in five, though small ones can be far off."}, "notes": ["The gradients are for atoms at rest. Vzz is the tensor's principal value of largest size. A coupling is the size of eQVzz/h, for the isotope's tabulated quadrupole moment Q (Stone, IAEA, INDC(NDS)-0833, 2021)."], "caution": "Some of these results are doubtful; see the notes after them.", "values": {"sites": {"Y": {"Vzz_1e21_V_per_m2": 7.78, "asymmetry": 0.0}, "Zr": {"Vzz_1e21_V_per_m2": 2.61, "asymmetry": 0.71, "isotope": "91Zr", "quadrupole_coupling_size_MHz": 11.1, "highest_NQR_line_MHz": 3.08}, "N": {"Vzz_1e21_V_per_m2": 0.31, "asymmetry": 0.52, "Vzz_axis": "at right angles to c", "isotope": "14N", "quadrupole_coupling_size_MHz": 0.155, "highest_NQR_line_MHz": 0.137}}}, "structure": {"cell": {"a": 7.426, "c": 4.574}, "sites": [["Y", "2a", 0, 0, 0], ["Zr", "8h", 0.1847, 0.3888, 0], ["N", "8h", 0.1014, 0.6922, 0]], "relaxed_in": "r²SCAN", "starting_structure": "a calculated one from the Alexandria database"}, "ground_state": {"method": "r²SCAN", "program": "dft", "energy_above_hull_meV_per_atom": 37, "magnetic_order": "none"}, "notes_on_the_results": {"notes": ["By Löwdin's projections, N's p orbital along the axis of Vzz holds 1.40 electrons, and the two across it 1.41 each on average. These counts move charge from anions to cations, so they compare only between sites with like neighbours, and to about 0.03 electron. In our tests an imbalance of under 0.2 electron followed the gradient poorly.", "At Y and Zr, a coarser mesh of k-points may change the gradient by up to a quarter, or by 0.04 × 10²¹ V/m² where it is small."]}, "run_times": {"this_property": ["r²SCAN single point with electric field gradients, 2 runs (9 atoms): 6 s (1,440 k-points) and 12 s (3,072 k-points) on 16 vCPUs (AMD EPYC).", "r²SCAN single point (9 atoms, 768 k-points): 13 s on 4 vCPUs (AMD EPYC).", "Together these used 5.7 vCPU-minutes."]}}